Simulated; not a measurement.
{"fragment": "O", "formula": "O", "covered_by": "Br*, 4 in the cell, or 3.6 a nm²", "face": "Mo(110)", "about": "Part of a network of reactions for the thermal atomic layer deposition of Mo on itself. The slab was cut from the crystal at rev-vdW-DF2's lattice (a = 3.149 Å), and is 6.7 Å thick, with its lowest 50% of atoms held. In rev-vdW-DF2's tests of this slab with Cl, CO and an adatom, a finer k-mesh than the energies' moved an energy of adsorption by up to 0.03 eV (1.5%), a wider cell (where the site was the same) by 0.02 eV (0.8%), and more held layers by 0.02 eV (0.9%), where the percentages are of those energies' mean size. ", "method": "Plane-wave PAW DFT in our DFT code. rev-vdW-DF2 made the structures and vibrations, from starts that learned potentials proposed, and r²SCAN+rVV10, optB88-vdW and RPBE are single points on those structures. optB88-vdW is close kin to rev-vdW-DF2, so their agreement shows little. RPBE has no dispersion, so it binds large fragments too weakly, to the slab and to each other. A star marks what is adsorbed. Energies are electronic, with no zero-point energy unless they say so. PET-MAD ran with D3 dispersion. The slab is Mo64, with its lowest 32 atoms held, in a cell of 1.12 nm² by 22.5 Å, with a dipole correction. Its k-mesh is 2×2 shifted for structures and 3×3 for energies, which are extrapolated from a Gaussian smearing of 0.2 eV. Each energy had a search for lower electronic states. rev-vdW-DF2's also tested for a magnet, and the other methods have spin only where it found one. In a bond or a structure the slab's atoms are marked (s) and the layer's (l), and z is from the slab's highest atom under the layer alone. Atoms count as bonded within 1.22 times the sum of their covalent radii plus 0.1 Å, and hollows of different stacking aren't told apart. Wavenumbers are with the slab held still, so by the reduced mass the stretch of a bond to one of its atoms is too low, by up to about half where that atom is much the lighter. The layer is held still too, so the stretch of a heavy atom's bond to one of its light atoms can be several times too low. The layer's copies are spectators, and whatever the equation names is added to them. Every structure has that same count, which stay whole on the slab but are arranged anew, and its energy is taken against the layer alone, as its own search arranged it, which needn't be the lowest way. What is added can squeeze the spectators into the rest of a small cell, which can cost more than on a wide face at this coverage. Only a metal atom that is added, bare or in a complex, may bond to spectators, and not if one of its ligands is their like. Any other bond to one counts as another species, and so as another step. Whether such a layer would form, or last at a process's temperature, isn't tested here.", "the_layer_alone_in_rev-vdW-DF2": {"copies_by_their_bonds": {"Br to 3 Mo": 4}}, "known_errors": ["Against 9 binding energies of H, O and small molecules on Ru, Rh and Ir, derived from measurements, the mean absolute error was 0.33 eV (29% of the mean size) in rev-vdW-DF2, 0.49 (43%) in r²SCAN+rVV10, 0.33 (29%) in optB88-vdW and 0.29 (25%) in RPBE. In rev-vdW-DF2, all of them were too strong. RPBE's error is mostly that of NH₃ and two alkanes, which it binds too weakly or not at all. In rev-vdW-DF2, 7 differences between them of over 0.2 eV (0.61 on average) were 25% off, and 100% had the right sign. So rev-vdW-DF2 missed our pass mark (0.2 eV and 25%, with differences under 50% off and 85% right in sign). Trends between faces are barely tested. No measured case had a halogen, a precursor or a large ligand, or was on Mo or a compound.", "That check is of clean faces. Among spectators only two values were checked, water's binding among O on Ru and CO's barrier to burning among O on Rh (with 0.44 of a layer, against the measured 0.5), and the mean absolute error was 0.18 eV (20% of the mean size) in rev-vdW-DF2, 0.33 (37%) in r²SCAN+rVV10, 0.18 (21%) in optB88-vdW and 0.27 (30%) in RPBE. These are too few for a pass.", "A lower arrangement may exist. A fragment that is no step's reactant has seldom had such a start.", "Of 161 random states and tops on covered faces, a search twice as long from another seed found one lower by over 0.1 eV for 29 (18%), by 1.12 eV at most, and only a higher one for 25. It found one for 1 of the 2 that had none.", "In 14 random cases with no spin in the narrower cells, VASP's r²SCAN+rVV10 gave the saddles' heights over their two ends within 0.008 eV of this program's on average (1.0% of their mean size), and 0.04 eV at worst."], "search": "The learned potential PET-MAD relaxed 56 starts, and then 32 changes to the lowest. Another learned potential relaxed the lowest again. DFT relaxed 4 of the proposed structures.", "reaction": "H2O(g) → O* + H2(g)", "its_energy_eV": {"covered": {"rev-vdW-DF2": -1.75, "r²SCAN+rVV10": -1.82, "optB88-vdW": -1.85, "RPBE": -1.28, "range": "0.57 eV, 34% of their mean size (0.10 eV without RPBE)", "signs": "agree"}, "clean": {"rev-vdW-DF2": -1.82, "r²SCAN+rVV10": -1.92, "optB88-vdW": -1.91, "RPBE": -1.41}}, "rise_from_the_clean_face_eV": {"rev-vdW-DF2": 0.07, "r²SCAN+rVV10": 0.09, "optB88-vdW": 0.06, "RPBE": 0.13, "range": "0.07 eV, of values near zero (0.03 eV without RPBE)", "signs": "agree"}, "in_rev-vdW-DF2": {"bonded": "O to 3 Mo", "bonded_on_the_clean_face": "O to 3 Mo", "bonds_to_the_slab_Å": {"O1–Mo(s)": [2.02, 2.04, 2.07]}, "bader_charge_e": -1.07, "work_function_eV": {"the_layer_alone": 4.43, "with_it": 4.5}, "wavenumbers_cm-1": "352 375 508", "to_the_nearest_spectators_Å": ["O1–Br(l) 3.10", "O1–Br(l) 4.31", "O1–Br(l) 4.48"], "structure_Å": "O1 0.00 0.00 1.18; Mo(s) -1.46 -0.79 0.03; Mo(s) 0.40 1.73 0.12; Mo(s) 1.34 -0.88 -0.07; Br(l) -1.04 2.77 2.10; Br(l) 0.63 -4.16 2.09; Br(l) 4.29 0.90 2.07"}, "run_times": ["a search for a fragment's layers with the learned potential PET-MAD (78 atoms): 1,186 s on 16 vCPUs (AMD EPYC).", "anneals by molecular dynamics, and relaxations with a learned potential, and not DFT (68 atoms): 87 s on one shared H100.", "relaxations with a learned potential, and not DFT, 2 runs (68 to 69 atoms): 1 s each on one shared H100.", "rev-vdW-DF2 relaxation of a slab in our DFT code, 8 runs (68 to 69 atoms): 43 to 87 s each on 16 vCPUs (AMD EPYC, Intel Xeon).", "rev-vdW-DF2 single point on a slab in our DFT code, with a search for lower electronic states, 3 runs (68 to 69 atoms): 23 to 540 s each on 16 vCPUs (AMD EPYC, Intel Xeon).", "a search for a fragment's poses with the learned potential PET-MAD (65 atoms): 39 s on 16 vCPUs (AMD EPYC).", "a search for a fragment's poses among spectators with the learned potential PET-MAD (69 atoms): 112 s on 16 vCPUs (Intel Xeon).", "r²SCAN+rVV10 single point on a slab in our DFT code, with a search for lower electronic states, 2 runs (68 to 69 atoms): 98 to 105 s each on 16 vCPUs (AMD EPYC).", "optB88-vdW single point on a slab in our DFT code, with a search for lower electronic states, 2 runs (68 to 69 atoms): 29 to 190 s each on 16 vCPUs (AMD EPYC, Intel Xeon).", "RPBE single point on a slab in our DFT code, with a search for lower electronic states, 2 runs (68 to 69 atoms): 28 to 40 s each on 16 vCPUs (AMD EPYC).", "rev-vdW-DF2 force constants of an adsorbate by finite differences in our DFT code (69 atoms): 79 s on 16 vCPUs (AMD EPYC)."]}